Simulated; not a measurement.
{"formula": "ScHf3", "space_group": "P6_3/mmc", "property": "Bader charges", "method": {"name": "r²SCAN, with Bader's analysis of the density", "program": "our DFT code", "known_error": "In our tests on over 100 crystals, our DFT code's and VASP's mean charges of an element differed by 0.01 e in the median, and by about 0.3 e at most, in perchlorates, where our DFT code's match a calculation with all the electrons."}, "notes": ["A Bader charge is not an oxidation state: in a salt it's usually smaller, and in an alloy it also counts how the atoms share the space.", "Our own script averages the atoms' charges, and gives any maximum of the density on a bond between two like atoms of a non-metal or metalloid to those atoms.", "Electrons between the atoms, as in an electride, count as an atom's unless the density has a maximum there.", "The values leave out spin–orbit coupling."], "values": {"mean_charges_e": {"Sc": 1.27, "Hf": -0.42}, "mean_basin_volumes_Å3": {"Sc": 12.6, "Hf": 26.0}}, "structure": {"cell": {"a": 6.435, "c": 5.048}, "sites": [["Sc", "2c", "1/3", "2/3", 0.25], ["Hf", "6h", 0.8334, 0.6668, 0.25]], "relaxed_in": "r²SCAN", "starting_structure": "a calculated one from the Materials Project"}, "ground_state": {"method": "r²SCAN", "program": "our DFT code", "energy_above_hull_meV_per_atom": 11, "magnetic_order": "none"}, "run_times": {"this_property": ["Our DFT code, r²SCAN single point with Bader charges (8 atoms, 640 k-points): 53 s on 4 vCPUs (Intel Xeon)."]}}